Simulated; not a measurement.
{"formula": "Tl2CaHfO6", "space_group": "R3", "property": "relaxed structure and formation energy", "method": {"name": "r²SCAN", "program": "our DFT code", "known_error": "On oxides and halides in our tests, it missed measured formation enthalpies by 0.07 eV per atom and volumes by 1% on average. Its competing phases and elements may have used any of our builds. Put on one zero, their energies agreed within 0.13 meV per atom in nine of ten, but about one magnetic run in fifty ended in another state."}, "notes": ["A learned potential took the relaxation's first steps, and DFT finished it. No distortion of lower symmetry was looked for, except any that an order of spins or orbitals brings, so the crystal may be unstable against one.", "The values with spin–orbit coupling rest on a further run, with no atom moved. All the others leave it out. In our tests on six compounds, our DFT code and VASP differed by 0.01 eV per atom on average in the coupling's effect on the formation energy.", "The hull is built from a list of measured and predicted phases of these elements, in the same method. Most of those were relaxed by a learned potential and then loosely by DFT, which in a few left the potential's cell as it was.", "In our tests the cohesive energies of 22 transition metals missed by 0.4 eV per atom on average, and a compound carries its elements' errors in proportion.", "Without spin–orbit coupling, which lowers free atoms of Tl, Pb, Bi and Po, the cohesive energy is too high.", "A label such as Tl1 counts that element's sites, in the structure's order.", "The formation energy is relative to hcp Tl, fcc Ca, hcp Hf and O₂ molecules.", "Our list of phases has no other structure of this formula, so none was compared.", "The gap in r²SCAN is typically 20 to 30% too narrow, by our tests."], "structure": {"cell": {"a": 5.681, "c": 14.981}, "sites": [["Tl", "3a", 0, 0, 0], ["Tl", "3a", 0, 0, 0.4983], ["Ca", "3a", 0, 0, 0.7198], ["Hf", "3a", 0, 0, 0.2166], ["O", "9b", 0.0332, 0.3378, 0.2797], ["O", "9b", 0.0544, 0.6668, 0.7869]], "relaxed_in": "r²SCAN", "before_relaxation": {"source": "a calculated one from the Alexandria database", "space_group": "R3", "cell": {"a": 5.732, "c": 15.201}, "sites": [["Tl", "3a", 0, 0, 0], ["Tl", "3a", 0, 0, 0.4984], ["Ca", "3a", 0, 0, 0.7188], ["Hf", "3a", 0, 0, 0.2158], ["O", "9b", 0.0335, 0.335, 0.2794], ["O", "9b", 0.0562, 0.6697, 0.7872]]}}, "values": {"formation_energy_eV_per_atom": -2.153, "energy_above_hull_meV_per_atom": 65, "cohesive_energy_eV_per_atom": 5.12, "band_gap_eV": 1.53, "gap_is_direct": false, "least_direct_gap_eV": 1.55, "density_g_per_cm3": 8.61, "volume_Å3_per_atom": 13.96, "magnetic_order": "none", "formation_energy_with_spin_orbit_eV_per_atom": -2.134, "band_gap_with_spin_orbit_eV": 1.51, "least_direct_gap_with_spin_orbit_eV": 1.52, "dimensions_of_bonding": 3, "is_polar": true, "nearest_neighbours_Å": {"Hf–O": 2.06, "Tl–O": 2.17, "Ca–O": 2.3}, "neighbours": {"Tl1": "6 O (3 at 2.22 and 3 at 2.40 Å) [TlO₆ octahedron, angles 70 to 108°]", "Tl2": "6 O (3 at 2.17 and 3 at 2.48 Å)", "Ca": "6 O (3 at 2.30 and 3 at 2.40 Å) [CaO₆ octahedron, angles 81 to 102°]", "Hf": "6 O (3 at 2.06 and 3 at 2.14 Å) [HfO₆ octahedron, angles 80 to 101°]", "O1": "1 Hf at 2.06 Å, 2 Tl at 2.22 and 2.48 Å and 1 Ca at 2.40 Å", "O2": "1 Hf at 2.14 Å, 2 Tl at 2.17 and 2.40 Å and 1 Ca at 2.30 Å"}, "shortest_distances_of_other_pairs_Å": {"Tl–Hf": 3.25, "Tl–Ca": 3.32}, "lowest_mixture_of_other_formulas": [{"formula": "Tl2O3", "space_group": "Ia-3", "share_of_atoms": 0.5, "formation_energy_eV_per_atom": -0.783, "structure_is_from": "the Materials Project"}, {"formula": "CaHfO3", "space_group": "Pnma", "share_of_atoms": 0.5, "formation_energy_eV_per_atom": -3.654, "structure_is_from": "the Materials Project"}], "energy_above_that_mixture_meV_per_atom": 65}, "notes_on_the_results": {"notes": ["Through its 6 O, Tl1 shares a face with 1 Hf, edges with 3 Ca, and corners with 6 Tl (Tl–O–Tl 123 to 128°) and 3 Hf. Through its 6 O, Tl2 shares a face with 1 Ca, edges with 3 Hf, and corners with 6 Tl (Tl–O–Tl 123 to 128°) and 3 Ca. Through its 6 O, Ca shares a face with 1 Tl, edges with 3 Tl, and corners with 3 Tl and 6 Hf. Through its 6 O, Hf shares a face with 1 Tl, edges with 3 Tl, and corners with 3 Tl and 6 Ca.", "No moments survive from a start with parallel spins.", "The band gap is indirect, from a point near k = (0, 0.01, 0.37) to Γ. At their nearest, the two edges' k-points lie 0.16 Å⁻¹ apart. The least direct gap lies at Γ. Here k is in the reciprocal axes of the conventional cell."]}, "run_times": {"relaxation_and_ground_state": ["The learned potential PET-MAD, first guess at the structure, which DFT may not use (10 atoms): 14 s on 4 vCPUs (AMD EPYC).", "Our DFT code, r²SCAN single point, 3 runs (10 atoms): from 8 s (50 k-points) to 25 s (320 k-points) on 4 vCPUs (Intel Xeon), summing to 45 s.", "Our DFT code, r²SCAN relaxation (10 atoms, 4×4×4 k-mesh, 6 steps): 13 s on 4 vCPUs (Intel Xeon).", "Our DFT code, r²SCAN single point with band energies, 3 runs (10 atoms, 4×4×4 k-mesh): from 11 s (bands at 19 k-points) to 19 s (bands at 89 k-points) on 4 vCPUs (Intel Xeon), summing to 47 s.", "Our DFT code, r²SCAN+SOC single point with band energies (10 atoms, 50 k-points, bands at 11 k-points): 29 s on 4 vCPUs (Intel Xeon).", "Together these used 9.9 vCPU-minutes."]}}